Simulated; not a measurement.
{"formula": "Y3Mg3PtAu2", "space_group": "P-62m", "property": "Mössbauer parameters", "of": {"nucleus": "197Au"}, "method": {"name": "r²SCAN", "program": "dft", "known_error": "Those of linear gold(I) were 11 to 38% too small, and those of square-planar gold(III) up to 1.9 mm/s off, most of all where the measured one is near zero."}, "notes": ["Spin–orbit coupling is left out, which can move the gradients at and beside Pt and Au. In our tests it moved some heavy elements' by next to nothing, and Bi's in Bi₂Se₃ by over half.", "The line was fitted to shifts from −1.47 to +2.45 mm/s, so one outside that range may be further off."], "values": {"sites": {"Au": {"isomer_shift_mm_per_s": null, "quadrupole_splitting_mm_per_s": 1.13, "Vzz_1e21_V_per_m2": 10.7, "asymmetry": 0, "Vzz_axis": "along c"}}}, "structure": {"cell": {"a": 7.473, "c": 4.135}, "sites": [["Y", "3f", 0.4048, 0, 0], ["Mg", "3g", 0.7599, 0, 0.5], ["Pt", "1a", 0, 0, 0], ["Au", "2d", "1/3", "2/3", 0.5]], "relaxed_in": "r²SCAN", "starting_structure": "a calculated one from the Open Quantum Materials Database"}, "ground_state": {"method": "r²SCAN", "program": "dft", "energy_above_hull_meV_per_atom": 10, "magnetic_order": "none"}, "notes_on_the_results": {"notes": ["The parameters are for atoms at rest. Velocities are for the γ ray of 77.3 keV. The splitting has the sign of eQVzz, for the ground level's tabulated quadrupole moment Q of +547 mb (Stone, IAEA, INDC(NDS)-0833, 2021).", "At Au the isomer shift comes out as +6.62 mm/s.", "By Löwdin's projections in the DFT code, Au's d orbitals hold 9.63 electrons, and dxy + dx²−y² − (dxz + dyz)/2 − dz² is +0.02, with z along the axis of Vzz. These counts move charge from anions to cations, so they compare only between sites with like neighbours, and to about 0.03 electron. A positive imbalance makes Vzz more positive, but uneven p orbitals, which aren't counted, often outweigh it.", "The isomer shift is against a source in Pt, from the density at the nucleus by a straight line that is fitted to the measured shifts of 12 sites. It misses those by nearly a fifth of their range, so the shift isn't given as a value."]}, "run_times": {"this_property": ["r²SCAN single point with electric field gradients (9 atoms, 2,420 k-points): 60 s on 4 vCPUs (Intel Xeon).", "r²SCAN single point with electric field gradients on a coarser k-mesh as a check (9 atoms, 1,215 k-points): 60 s on 4 vCPUs (Intel Xeon).", "r²SCAN single point (9 atoms, 588 k-points): 28 s on 4 vCPUs (AMD EPYC).", "Together these used 9.9 vCPU-minutes."]}}